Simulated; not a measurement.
{"formula": "Sr7H12Br2", "space_group": "P-6", "property": "Seebeck coefficient against doping and temperature", "of": {"carriers": "electrons"}, "method": {"name": "Boltzmann equation at a constant relaxation time, on r²SCAN's bands with spin–orbit coupling", "program": "The DFT code and BoltzTraP2 26.3.1", "known_error": "In our only tests with gaps over 1 eV in r²SCAN, on three oxides and TiCoSb, whose gaps reach 2.2 eV, it fell short of all 14 measured coefficients, typically by a third. Our checks add no k-points between the lines that a note describes, so a value can occasionally be off by several times what they show, above all where many bands cross near an edge, as in a supercell."}, "notes": ["Each mass is that of one parabolic band with as many electrons and the same conductivity or Seebeck coefficient.", "The values without an axis are for grains of all orientations side by side.", "While one sign of carrier conducts, the coefficient depends on how the relaxation time changes with energy, and not on its length. The second set of values has scattering in proportion to the density of states, which in doped crystals missed measurements by more, nearly always falling short, and sometimes had the wrong sign.", "Doping only moves the Fermi level in the static crystal's bands, which is crude at 10²¹ per cm³. Phonon drag and polarons are left out, and whether the crystal can be so doped or so heated isn't calculated.", "The remaining notes are on the crystal's structure and ground state.", "The gap in r²SCAN is typically 20 to 30% too narrow, by our tests."], "caution": "Some of these results are doubtful; see the notes after them.", "values": {"net_doping_per_cm3": [1e+18, 1e+19, 1e+20, 1e+21], "seebeck_coefficient_microvolt_per_K": {"300 K": [-664, -467, -275, -120], "600 K": [-769, -571, -374, -188], "900 K": [-811, -612, -414, -219]}, "seebeck_coefficient_with_scattering_by_density_of_states_microvolt_per_K": {"300 K": [-588, -391, -207, -74], "600 K": [-705, -507, -312, -140], "900 K": [-764, -566, -368, -182]}, "seebeck_coefficient_by_axis_microvolt_per_K": {"a": {"300 K": [-663, -465, -272, -99], "600 K": [-744, -546, -348, -158], "900 K": [-791, -592, -394, -202]}, "c": {"300 K": [-666, -469, -278, -147], "600 K": [-795, -597, -400, -214], "900 K": [-828, -629, -431, -232]}}, "conductivity_over_relaxation_time_1e18_per_ohm_m_s": {"300 K": [0.0093, 0.093, 0.9, 8.1], "600 K": [0.0083, 0.083, 0.83, 8.1], "900 K": [0.0077, 0.077, 0.77, 7.4]}, "conductivity_over_relaxation_time_by_axis_1e18_per_ohm_m_s": {"a": {"300 K": [0.008, 0.079, 0.78, 6.9], "600 K": [0.0064, 0.064, 0.63, 5.6], "900 K": [0.0052, 0.052, 0.52, 4.8]}, "c": {"300 K": [0.012, 0.12, 1.2, 11], "600 K": [0.012, 0.12, 1.2, 13], "900 K": [0.013, 0.13, 1.3, 13]}}, "fermi_level_above_the_conduction_band_bottom_eV": {"300 K": [-0.13, -0.07, -0.01, 0.09], "600 K": [-0.33, -0.21, -0.09, 0.06], "900 K": [-0.54, -0.36, -0.18, 0.01]}, "conductivity_mass_in_electron_masses": {"300 K": [3.0, 3.0, 3.1, 3.5], "600 K": [3.4, 3.4, 3.4, 3.5], "900 K": [3.7, 3.7, 3.7, 3.8]}, "seebeck_mass_in_electron_masses": {"300 K": [3.8, 3.8, 3.9, 4.5], "600 K": [4.2, 4.2, 4.2, 4.3], "900 K": [3.9, 3.9, 3.9, 3.8]}, "highest_power_factor_over_relaxation_time_1e10_W_per_m_K2_s": {"300 K": 12, "600 K": 29, "900 K": 36}, "doping_at_that_power_factor_per_cm3": {"300 K": 1e+21, "600 K": 1e+21, "900 K": 1e+21}, "seebeck_coefficient_at_that_power_factor_microvolt_per_K": {"300 K": -120, "600 K": -188, "900 K": -219}, "gap_of_these_bands_eV": 4.24}, "structure": {"cell": {"a": 10.047, "c": 4.003}, "sites": [["Sr", "1a", 0, 0, 0], ["Sr", "3j", 0.4079, 0.1001, 0], ["Sr", "3k", 0.1098, 0.7169, 0.5], ["H", "3j", 0.121, 0.2746, 0], ["H", "3j", 0.4236, 0.3622, 0], ["H", "3k", 0.0501, 0.4396, 0.5], ["H", "3k", 0.2135, 0.1088, 0.5], ["Br", "1c", "1/3", "2/3", 0], ["Br", "1f", "2/3", "1/3", 0.5]], "relaxed_in": "r²SCAN", "starting_structure": "a calculated one from the Materials Project"}, "ground_state": {"method": "r²SCAN", "program": "dft", "energy_above_hull_meV_per_atom": 0, "magnetic_order": "none"}, "notes_on_the_results": {"notes": ["The bands have a gap of 4.24 eV, against a gap of 4.27 eV without spin–orbit coupling.", "Within 0.3 eV of their bottom, the conduction bands have minima at H (2 valleys, in one spin–orbit branch), at H (2 valleys, in one spin–orbit branch, 0.02 eV higher), at Γ (one valley, 0.11 eV higher), at H (2 valleys, 0.13 eV higher) and further off at other points. Valleys with a barrier of under 15 meV between them count as one. Where the coupling parts the spins, a valley that is named for a point may lie beside it. Where two bands cross, the interpolation can make the crossing look like a valley.", "The sums count the calculated bands' states within 1.2 eV of the band edges, with BoltzTraP2's limit on the Fermi function's argument (fd._FD_XMAX) set to 60. For the second set, our script finds the mean squared velocity at each energy in bins of 0.005 meV, on up to eight randomly shifted k-meshes.", "BoltzTraP2 interpolated the bands from 394 k-points that symmetry leaves distinct, and misses further points near the edges by about 1 meV. The crystal's lattice planes lie up to 8.7 Å apart, so each k-point near a band edge was put on a line of 16 across the zone, at right angles to those planes. As a check, the sums were repeated with lines of half as many, with other random shifts. That changes the given tables of Seebeck coefficients and conductivities by 4% or less, with a coefficient's size taken as at least 86 μV/K and at most 500.", "The highest power factor is sought among the dopings of 10¹⁷ to 10²¹ per cm³ that give the coefficient the carriers' own sign, and leave the Fermi level within 0.5 eV of the gap. At 300, 600 and 900 K it is still rising at one of those limits."]}, "run_times": {"this_property": ["r²SCAN+SOC single point with band energies, 2 runs (21 atoms, 54 k-points): 18 s (bands at 20 k-points) and 47 s (bands at 104 k-points) on 16 vCPUs (AMD EPYC).", "r²SCAN+SOC single point with band energies, 2 runs (21 atoms, 54 k-points, bands at 154 k-points): 2.3 to 2.9 min each on 16 vCPUs (Intel Xeon).", "BoltzTraP2, band interpolation and Boltzmann transport, 2 runs (21 atoms, 36 bands): 46 s (394 irreducible k-points) and 48 s (118 irreducible k-points) on 4 vCPUs (AMD EPYC).", "BoltzTraP2, band interpolation and search for valleys (21 atoms, 36 bands, 92 irreducible k-points): 2 s on 4 vCPUs (AMD EPYC).", "Together these used 1.8 vCPU-hours."]}}